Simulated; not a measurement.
{"formula": "Bi2S3", "space_group": "R-3c", "property": "band gap under pressure", "method": {"name": "r²SCAN+rVV10, from cells of slightly less and more volume with the shape and atoms relaxed, at 0 K", "program": "dft", "known_error": "In our tests of r²SCAN on nine mostly stiff crystals without moments, the gap's dE/d ln V was on average 1.0 eV from the measured one and its dE/dP 7 meV per GPa, though a soft crystal's error per GPa can be many times that."}, "notes": ["The slopes leave out spin–orbit coupling, which can change them.", "The remaining notes are on the crystal's structure and ground state.", "Without spin–orbit coupling, the gap in r²SCAN+rVV10 of a compound of Pb, Bi or Po can be far wider than the real one, as it is in PbTe and Bi₂Te₃.", "With spin–orbit coupling a gap in r²SCAN+rVV10 is usually too narrow, so it needn't be nearer the real one than the gap without."], "values": {"gap_slope_with_pressure_meV_per_GPa": -45.5, "gap_slope_with_log_volume_eV": 2.65, "least_direct_gap_slope_with_log_volume_eV": 1.87, "hydrostatic_bulk_modulus_GPa": 58.2}, "measured": ["Measured on Bi2S3 (Pnma): bulk modulus 36.6 GPa (pressure-volume equation of state).", "Measured on Bi2S3 (Pnma): bulk modulus 36.6 GPa."], "structure": {"cell": {"a": 7.13, "c": 18.655}, "sites": [["Bi", "12c", 0, 0, 0.1493], ["S", "18e", 0.2929, 0, 0.25]], "relaxed_in": "r²SCAN+rVV10", "starting_structure": "a calculated one from the Open Quantum Materials Database"}, "ground_state": {"method": "r²SCAN+rVV10", "program": "dft", "energy_above_hull_meV_per_atom": 62, "band_gap_eV": 1.19, "band_gap_with_spin_orbit_eV": 0.65, "magnetic_order": "none"}, "notes_on_the_results": {"notes": ["With 2% less and more volume (steps of 0.02 in ln V), and the shape and atoms relaxed, the pressure changes by +1.25 and −1.08 GPa, which is a bulk modulus of 58.2 GPa. Each 1% of volume changes a by 0.32% and c by 0.36%.", "The r²SCAN+rVV10 gap changes by −52 meV when squeezed and by +54 meV when stretched, so dE/d ln V is 2.65 eV and dE/dP is −45.5 meV per GPa.", "The least direct gap changes by −37 meV when squeezed and by +38 meV when stretched, so its dE/d ln V is 1.87 eV and its dE/dP is −32.2 meV per GPa.", "The remaining notes are on the crystal's structure and ground state.", "The crystal lies 62 meV per atom above another structure of this formula, a measured one (COD 9003474) in space group Pnma."]}, "run_times": {"this_property": ["r²SCAN+rVV10 relaxation in a fixed cell, 7 runs (10 atoms, 162 k-points): from 8 s (2 steps) to 14 s (4 steps) on 16 vCPUs (Intel Xeon), summing to 77 s.", "r²SCAN+rVV10 single point with band energies, 3 runs (10 atoms, 50 k-points, bands at 18 k-points): 14 s each on 4 vCPUs (Intel Xeon), summing to 42 s.", "Together these used 23 vCPU-minutes."]}}